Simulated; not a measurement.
{"formula": "Cs2HgCl4", "space_group": "Pnma", "property": "spin–orbit splittings at the band edges", "method": {"name": "r²SCAN with spin–orbit coupling", "program": "dft", "known_error": "In our tests on 11 semiconductors with no atom heavier than tellurium, r²SCAN's split-off energies were typically 5% under the measured ones (in Carrier and Wei, arXiv:cond-mat/0403409), while its gaps are usually too narrow, and its spin splittings have had only one test against measurement (Sakano et al., arXiv:1205.3005)."}, "notes": ["The bands, and so the gap, were made self-consistent with spin–orbit coupling, with no atom moved.", "The crystal has an inversion, which with time reversal keeps every level twofold, so no band's spins are split.", "The remaining notes are on the crystal's structure and ground state.", "The gap of a halide in r²SCAN+rVV10 is typically 25 to 35% too narrow, by our tests."], "values": {"r²SCAN_gap_without_the_coupling_eV": 3.38, "r²SCAN_gap_with_the_coupling_eV": 3.37, "valence_top_at": "Γ", "conduction_bottom_at": "Γ", "valence_spin_splitting_meV": 0, "valence_spin_splitting_coefficient_α_eV_Å": 0, "conduction_spin_splitting_meV": 0, "conduction_spin_splitting_coefficient_α_eV_Å": 0}, "structure": {"cell": {"a": 9.87, "b": 7.431, "c": 13.136}, "sites": [["Cs", "4c", 0.0187, 0.25, 0.1714], ["Cs", "4c", 0.3848, 0.25, 0.9145], ["Hg", "4c", 0.2877, 0.25, 0.577], ["Cl", "4c", 0.0351, 0.25, 0.9024], ["Cl", "4c", 0.1778, 0.25, 0.4036], ["Cl", "8d", 0.1729, 0.517, 0.6545]], "relaxed_in": "r²SCAN+rVV10", "starting_structure": "a calculated one from the Materials Project"}, "ground_state": {"method": "r²SCAN+rVV10", "program": "dft", "energy_above_hull_meV_per_atom": 17, "magnetic_order": "none"}, "notes_on_the_results": {"notes": ["Without the coupling, neither edge is a threefold level that lies clear of the other bands, so no split-off energy is given.", "The remaining notes are on the crystal's structure and ground state.", "The crystal lies 17 meV per atom above another structure of this formula, one built by analogy with a form of Cs₂CdCl₄, in space group I4/mmm."]}, "run_times": {"this_property": ["r²SCAN single point (28 atoms, 12 k-points): 21 s on 4 vCPUs (AMD EPYC).", "r²SCAN single point (28 atoms, 54 k-points): 16 s on 16 vCPUs (AMD EPYC).", "r²SCAN single point with band energies (28 atoms, 12 k-points, bands at 47 k-points): 32 s on 16 vCPUs (AMD EPYC).", "r²SCAN single point with band energies (28 atoms, 12 k-points, bands at 4 k-points): 27 s on 4 vCPUs (AMD EPYC).", "r²SCAN+SOC single point with band energies (28 atoms, 12 k-points, with a search for the band edges over many further k-points): 36 s on 16 vCPUs (AMD EPYC).", "Together these used 26 vCPU-minutes."]}}